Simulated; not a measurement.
{"formula": "Sr3NbV2O9", "space_group": "P2", "property": "electric field gradients and quadrupole couplings", "method": {"name": "r²SCAN+U (U = 1 eV on V)", "program": "dft", "known_error": "In our tests on 74 crystals, none a known magnet or with a U, 83 quadrupole couplings lay typically 10% from the measured ones, but small ones can be far off, and in four salts with nearly degenerate d orbitals Fe's Mössbauer splittings were mostly 1.6 to 3 times too large."}, "notes": ["The gradients are for atoms at rest. Vzz is the tensor's principal value of largest size. A coupling is the size of eQVzz/h, for the isotope's tabulated quadrupole moment Q (Stone, IAEA, INDC(NDS)-0833, 2021). A site's number counts its element's sites in the structure's order.", "The gradients are those of the magnetic state, whose order, uneven filling of the orbitals or slight distortion can give a site a gradient or an asymmetry that the structure's symmetry forbids. Where it makes a site's atoms differ, the largest is given. An NQR line leaves out the hyperfine field of that order, which would split it.", "The remaining notes are on the crystal's structure and ground state.", "In our tests on oxides, the gap in r²SCAN with a U missed measured ones by 0.5 eV on average, and was about as often too wide as too narrow.", "r²SCAN+U can choose the wrong magnetic order, or give one to a crystal that really has none.", "With a U, an order of the d orbitals can distort a crystal far more than it really does."], "caution": "Some of these results are doubtful; see the notes after them.", "values": {"sites": {"Sr1": {"Vzz_1e21_V_per_m2": 1.07, "asymmetry": 0.12, "isotope": "87Sr", "quadrupole_coupling_size_MHz": 7.86, "highest_NQR_line_MHz": 1.31}, "Sr2": {"Vzz_1e21_V_per_m2": 0.43, "asymmetry": 0.33, "isotope": "87Sr", "quadrupole_coupling_size_MHz": 3.19, "highest_NQR_line_MHz": 0.527}, "Sr3": {"Vzz_1e21_V_per_m2": 0.58, "asymmetry": 0.66, "isotope": "87Sr", "quadrupole_coupling_size_MHz": 4.28, "highest_NQR_line_MHz": 0.688}, "Sr4": {"Vzz_1e21_V_per_m2": -0.82, "asymmetry": 0.3, "isotope": "87Sr", "quadrupole_coupling_size_MHz": 6.04, "highest_NQR_line_MHz": 1.0}, "Nb1": {"Vzz_1e21_V_per_m2": -1.12, "asymmetry": 0.44, "Vzz_axis": "at 80° to its shortest bond (to O)", "isotope": "93Nb", "quadrupole_coupling_size_MHz": 8.7, "highest_NQR_line_MHz": 1.43}, "Nb2": {"Vzz_1e21_V_per_m2": -1.22, "asymmetry": 0.87, "Vzz_axis": "at 45° to its shortest bond (to O)", "isotope": "93Nb", "quadrupole_coupling_size_MHz": 9.48, "highest_NQR_line_MHz": 1.48}, "V1": {"Vzz_1e21_V_per_m2": 5.54, "asymmetry": 0.03, "isotope": "51V", "quadrupole_coupling_size_MHz": 6.97, "highest_NQR_line_MHz": 1.49}, "V2": {"Vzz_1e21_V_per_m2": -5.84, "asymmetry": 0.19, "isotope": "51V", "quadrupole_coupling_size_MHz": 7.34, "highest_NQR_line_MHz": 1.57}, "O1": {"Vzz_1e21_V_per_m2": 4.32, "asymmetry": 0.02, "isotope": "17O", "quadrupole_coupling_size_MHz": 2.68, "highest_NQR_line_MHz": 0.803}, "O2": {"Vzz_1e21_V_per_m2": 2.33, "asymmetry": 0.01, "isotope": "17O", "quadrupole_coupling_size_MHz": 1.44, "highest_NQR_line_MHz": 0.432}, "O3": {"Vzz_1e21_V_per_m2": 3.71, "asymmetry": 0.14, "isotope": "17O", "quadrupole_coupling_size_MHz": 2.29, "highest_NQR_line_MHz": 0.686}, "O4": {"Vzz_1e21_V_per_m2": 1.43, "asymmetry": 0.07, "isotope": "17O", "quadrupole_coupling_size_MHz": 0.887, "highest_NQR_line_MHz": 0.266}, "O5": {"Vzz_1e21_V_per_m2": 1.49, "asymmetry": 0.46, "isotope": "17O", "quadrupole_coupling_size_MHz": 0.92, "highest_NQR_line_MHz": 0.266}, "O6": {"Vzz_1e21_V_per_m2": 1.52, "asymmetry": 0.15, "isotope": "17O", "quadrupole_coupling_size_MHz": 0.94, "highest_NQR_line_MHz": 0.281}, "O7": {"Vzz_1e21_V_per_m2": 2.09, "asymmetry": 0.5, "isotope": "17O", "quadrupole_coupling_size_MHz": 1.3, "highest_NQR_line_MHz": 0.372}, "O8": {"Vzz_1e21_V_per_m2": 1.9, "asymmetry": 0.47, "isotope": "17O", "quadrupole_coupling_size_MHz": 1.17, "highest_NQR_line_MHz": 0.339}, "O9": {"Vzz_1e21_V_per_m2": 1.56, "asymmetry": 0.62, "isotope": "17O", "quadrupole_coupling_size_MHz": 0.967, "highest_NQR_line_MHz": 0.272}, "O10": {"Vzz_1e21_V_per_m2": 1.78, "asymmetry": 0.08, "isotope": "17O", "quadrupole_coupling_size_MHz": 1.1, "highest_NQR_line_MHz": 0.33}}}, "structure": {"cell": {"a": 6.806, "b": 5.552, "c": 9.617, "beta": 90.1}, "sites": [["Sr", "1a", 0, 0, 0], ["Sr", "1b", 0, 0.4843, 0.5], ["Sr", "2e", 0.3281, 0.4897, 0.1663], ["Sr", "2e", 0.3305, 0.9942, 0.6654], ["Nb", "1c", 0.5, 0.9928, 0], ["Nb", "1d", 0.5, 0.4908, 0.5], ["V", "2e", 0.1538, 0.497, 0.8311], ["V", "2e", 0.156, 0.9899, 0.3343], ["O", "1a", 0, 0.4844, 0], ["O", "1b", 0, 0.9839, 0.5], ["O", "2e", 0.0045, 0.2366, 0.752], ["O", "2e", 0.0079, 0.73, 0.7531], ["O", "2e", 0.3297, 0.9933, 0.1663], ["O", "2e", 0.331, 0.2432, 0.417], ["O", "2e", 0.3314, 0.4924, 0.667], ["O", "2e", 0.3315, 0.7457, 0.9164], ["O", "2e", 0.3327, 0.7433, 0.4136], ["O", "2e", 0.3348, 0.2522, 0.9146]], "relaxed_in": "r²SCAN+U (U = 1 eV on V)", "starting_structure": "a calculated one from the Alexandria database"}, "ground_state": {"method": "r²SCAN+U", "program": "dft", "energy_above_hull_meV_per_atom": 0, "magnetic_order": "antiferromagnetic"}, "notes_on_the_results": {"notes": ["By Löwdin's projections, Nb1's d orbitals hold 3.15 electrons, and dxy + dx²−y² − (dxz + dyz)/2 − dz² is −0.01, with z along the axis of Vzz; Nb2's d orbitals hold 3.16 electrons, and dxy + dx²−y² − (dxz + dyz)/2 − dz² is −0.01, with z along the axis of Vzz. These counts move charge from anions to cations, so they compare only between sites with like neighbours, and to about 0.03 electron. A positive imbalance makes Vzz more positive, but uneven p orbitals, which aren't counted, often outweigh it.", "Where the asymmetry is near 1, Vzz's sign and axis say little.", "The remaining notes are on the crystal's structure and ground state.", "The crystal's relaxation began in space group P-3m1 with 15 atoms in the primitive cell, and didn't keep that symmetry.", "Against the structure on which the magnetic orders were first compared, the lowest one's relaxation shifts atoms by up to 0.06 Å.", "The electrons with a U may settle in several states, and this is the lowest that a search found in this cell."]}, "run_times": {"this_property": ["r²SCAN+U single point with electric field gradients (60 atoms, 72 k-points, spin-polarised): 2.9 min on 16 vCPUs (AMD EPYC).", "r²SCAN+U single point (60 atoms, 72 k-points, spin-polarised): 4.8 min on 16 vCPUs (AMD EPYC).", "Together these used 2.1 vCPU-hours."]}}